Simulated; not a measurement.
{"formula": "Ba3ScU2O9", "space_group": "Cm", "property": "refractive index and optical absorption", "method": {"name": "r²SCAN+U by independent particles, moved to HSE06's gap, without excitons, local fields, phonons or spin–orbit coupling", "program": "dft", "known_error": "We have no test on magnets, and in our tests on 54 other crystals with direct gaps over 1.2 eV, it missed the refractive index measured below the gap by 3% on average."}, "notes": ["In a magnet one shift for all transitions is crude, and those within an ion's own shell, which colour many such crystals, are missing. With uranium, spin–orbit coupling could lower the edge by anything from almost nothing to about 1.2 eV, and no value from this spectrum is corrected for that. If p, d or f levels of uranium form a band edge, spin–orbit coupling mixes them, which can brighten a weak or forbidden transition, though not one that parity forbids. r²SCAN+U misplaces the f levels of uranium, so the transitions from or to them are unreliable.", "Spin–orbit coupling, which is left out, splits a partly filled f shell, and may change the gap and this spectrum markedly.", "The onsets share the error of HSE06's gap. We have no test on such magnets, and in our tests on four magnetic dioxides of actinides HSE06 missed the measured gap by 0.3 eV on average.", "Coordinates of k are in the reciprocal axes of the conventional cell.", "The remaining notes are on the crystal's structure and ground state.", "The ground state's moments on uranium are the spins alone, without the orbital moments that spin–orbit coupling brings. The real moments on uranium, and their order, may be quite different, or they may vanish.", "In our tests on UO₂, CeO₂ and CeF₃, the gap in r²SCAN+U was about 1 to 3 eV too narrow (against the measured gaps in Chen and Kaltsoyannis, J. Phys. Chem. C 126, 11426, 2022; Lukens et al., Chemical Science, 2023; and Itoh et al., Journal of Luminescence, 2009).", "With spin–orbit coupling a gap in r²SCAN+U is usually too narrow, so it needn't be nearer the real one than the gap without.", "r²SCAN+U can choose the wrong magnetic order, or give one to a crystal that really has none.", "With a U, an order of the f orbitals can distort a crystal far more than it really does."], "caution": "The crystal's structure or ground state is in some doubt; see the notes after the results.", "structure": {"cell": {"a": 10.563, "b": 6.109, "c": 7.526, "beta": 90.29}, "sites": [["Ba", "2a", 0, 0, 0], ["Ba", "2a", 0.331, 0, 0.6574], ["Ba", "2a", 0.664, 0, 0.3171], ["Sc", "2a", 0.3304, 0, 0.1548], ["U", "2a", 0.661, 0, 0.8369], ["U", "2a", 0.9985, 0, 0.4802], ["O", "2a", 0.174, 0, 0.3406], ["O", "2a", 0.4763, 0, 0.9759], ["O", "2a", 0.8278, 0, 0.6356], ["O", "4b", 0.0748, 0.2446, 0.6573], ["O", "4b", 0.2349, 0.244, 0.0093], ["O", "4b", 0.4239, 0.2478, 0.3112]], "relaxed_in": "r²SCAN+U (U = 1 eV on uranium)", "starting_structure": "a calculated one from the Alexandria database"}, "values": {"refractive_index_at_long_wavelengths": 2.08, "electronic_permittivity": 4.33, "refractive_index_at_589_nm": 2.24, "refractive_index_at_589_nm_by_polarisation": {"along b": 2.19, "at 41° from c": 2.24, "at 41° from a": 2.3}, "birefringence_at_long_wavelengths": 0.036, "birefringence_at_589_nm": 0.106, "abbe_number": null, "onset_of_direct_absorption_at_1_per_μm_eV": 2.21, "onset_above_band_gap_eV": 0.13, "onset_of_direct_absorption_at_10_per_μm_eV": 2.96, "direct_absorption_at_589_nm_per_μm": 0, "efficiency_of_an_ideal_solar_cell_0.5_μm_thick_by_direct_absorption_percent": 15.6}, "ground_state": {"method": "r²SCAN+U", "program": "dft", "energy_above_hull_meV_per_atom": 26, "magnetic_order": "ferromagnetic", "kind_of_order_is_decided_in_this_method": false}, "notes_on_the_results": {"notes": ["Every transition is moved up by 0.95 eV, which makes the least direct gap 2.18 eV, as in HSE06. The band gap in HSE06 is 2.07 eV, and without phonons nothing is absorbed between the two.", "The transition across r²SCAN+U's least direct gap, at the zone-boundary point k = (1, 0, −0.5), is forbidden or nearly so: its Kane energy 2|p|²/m is under 0.01 eV. No transition at that point up to 3.0 eV higher has a mean Kane energy of 1 eV.", "The polarisations' onsets lie close together: their spread, from where one reaches 1 per μm to where all do, is 0.03 eV.", "Up to 9 eV, the mean ε₂, smoothed by 0.1 eV, has peaks of 1.2 at 2.4 eV, 0.61 at 3.0 eV and 7.0 at 8.5 eV.", "The mean index doesn't rise from 656 nm to 486, where it is 2.17 and 1.88, so it has no Abbe number.", "Sunlight (AM1.5G) offers 13.0 mA/cm² above the band gap of 2.07 eV, of which a film 500 nm thick on a mirror, with no reflection at its front, absorbs 9.6 by direct transitions. With only the radiative loss of a perfect absorber with that gap, a film's efficiency would be 15.6%.", "The remaining notes are on the crystal's structure and ground state.", "The crystal's relaxation began in space group P-3m1 with 15 atoms in the primitive cell, and didn't keep that symmetry.", "The magnetic order is undecided, since an order that lay near or below parallel spins in rougher runs has no final run on this structure."]}, "run_times": {"this_property": ["HSE06 single point with band energies, 2 runs (15 atoms, 36 k-points, bands at 6 k-points, spin-polarised): 4.9 to 6.1 min each on 16 vCPUs (Intel Xeon).", "PBEsol+U single point, 2 runs (15 atoms, 16 k-points, spin-polarised): 8 to 17 s each on 4 vCPUs (AMD EPYC).", "PBEsol+U search for the lowest filling of the orbitals (15 atoms, 16 k-points, spin-polarised, light settings): 99 s on 4 vCPUs (AMD EPYC).", "r²SCAN+U single point with independent-particle optics, 2 runs (15 atoms, 144 k-points, spin-polarised): 2.2 min (1 k-point for the optics, 65 empty bands) and 18 min (94 empty bands, k·p interpolation between the k-points) on 16 vCPUs (Intel Xeon).", "Together these used 8.5 vCPU-hours."]}}